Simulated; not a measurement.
{"formula": "Mg5Pd2AuIn2", "space_group": "P4/mbm", "property": "orbital make-up of the electronic states", "method": {"name": "r²SCAN, with Löwdin's projections of the states", "program": "our DFT code", "known_error": "In our tests on 61 crystals, our DFT code and VASP agreed within 0.05 eV on a centre and 1 point on a share nine times in ten, but another choice of orbitals often changes a share by 10 to 60% of itself, and typically moves a centre by 0.1 eV, or by 0.3 for an early metal's d and 0.7 for a metal's p."}, "notes": ["Our DFT code projects the states on free atoms' orbitals, made orthogonal by Löwdin's method, and our own script averages over energy, so counts and shares are approximate.", "A shell's centre is the mean energy of the middle 80% of its filled states, over all its element's atoms, and its marks are the means around their 10% and 90% points. Its count includes its share of the bonds, so a formally empty shell has one too.", "Energies are from the Fermi level, and states are counted down to −12 eV, or −17 for In 5s and In 5p. A shell may have gaps between its marks, so its centre is a mean and needn't be a level. Weight in a distant band can pull a mark far out, and the centre too.", "Densities of states are of both spins, and are converged to about 5%, except beside narrow peaks and in dips. Those at the Fermi level are averaged over about 0.1 eV, so beside a steep edge they take in its tail.", "These states are calculated without spin–orbit coupling, which would split Au 5d and In 5p."], "caution": "Some of these results are doubtful; see the notes after them.", "values": {"filled_shells": {"Pd 4d": {"electrons_per_atom": 9.7, "centre_eV": -3.34, "lower_mark_eV": -4.2, "upper_mark_eV": -2.3}, "Au 5d": {"electrons_per_atom": 9.8, "centre_eV": -5.32, "lower_mark_eV": -6.0, "upper_mark_eV": -4.4}, "In 5s": {"electrons_per_atom": 1.5, "centre_eV": -5.19, "lower_mark_eV": -7.8, "upper_mark_eV": -1.4}, "In 5p": {"electrons_per_atom": 2.7, "centre_eV": -2.83, "lower_mark_eV": -6.1, "upper_mark_eV": -0.5}}, "states_at_the_fermi_level_per_eV_per_atom": 0.33, "mean_states_per_eV_per_atom_in_ranges_from_the_fermi_level": {"−1.5 to 0 eV": 0.35, "−0.3 to 0 eV": 0.34, "0 to 0.3 eV": 0.34, "0 to 1.5 eV": 0.32}, "shares_at_the_fermi_level_percent": {"In 5p": 31, "In 5s": 7, "Pd 4d": 7, "Au 5d": 1, "the rest": 54}, "states_at_the_fermi_level_per_eV_per_atom_of_its_element": {"Pd 4d": 0.11, "Au 5d": 0.044, "In 5s": 0.12, "In 5p": 0.52}}, "structure": {"cell": {"a": 11.03, "c": 3.234}, "sites": [["Mg", "2c", 0, 0.5, 0.5], ["Mg", "8j", 0.0503, 0.1983, 0.5], ["Pd", "4g", 0.3648, 0.8648, 0], ["Au", "2a", 0, 0, 0], ["In", "4g", 0.1789, 0.6789, 0]], "relaxed_in": "r²SCAN", "starting_structure": "a calculated one from the Alexandria database"}, "ground_state": {"method": "r²SCAN", "program": "our DFT code", "energy_above_hull_meV_per_atom": 81, "magnetic_order": "none"}, "notes_on_the_results": {"notes": ["Within 1.5 eV of the Fermi level the density of states, per eV and atom and averaged over about 0.1 eV, is highest (0.42) at −0.85 eV. Within 1.5 eV of the Fermi level it is lowest (0.27) at the upper end of that range.", "The rest of the states lies in shells that aren't named, such as most elements' outer s, or in no orbital, as between the atoms. At the Fermi level it is so large that the named shells are a poor description. Most metals' empty p shells aren't projected on, so their neighbours' counts and shares take in part of that weight."]}, "run_times": {"this_property": ["Our DFT code, r²SCAN single point with density of states (20 atoms, 176 k-points, 720-point k-mesh for the density of states): 77 s on 16 vCPUs (Intel Xeon)."]}}